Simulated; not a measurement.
{"formula": "SrBi2O3(TeO3)", "space_group": "R3", "property": "band gap under pressure", "method": {"name": "r²SCAN, from cells of slightly less and more volume with the shape and atoms relaxed, at 0 K", "program": "dft", "known_error": "In our tests of r²SCAN on nine mostly stiff crystals without moments, the gap's dE/d ln V was on average 1.0 eV from the measured one and its dE/dP 7 meV per GPa, though a soft crystal's error per GPa can be many times that."}, "notes": ["The slopes leave out spin–orbit coupling, which can change them.", "The remaining notes are on the crystal's structure and ground state.", "With spin–orbit coupling a gap in r²SCAN is usually too narrow, so it needn't be nearer the real one than the gap without."], "structure": {"cell": {"a": 6.226, "c": 15.644}, "sites": [["Sr", "3a", 0, 0, 0], ["Bi", "3a", 0, 0, 0.2135], ["Bi", "3a", 0, 0, 0.745], ["Te", "3a", 0, 0, 0.5321], ["O", "9b", 0.0258, 0.7615, 0.6013], ["O", "9b", 0.0917, 0.3713, 0.7925]], "relaxed_in": "r²SCAN", "starting_structure": "a calculated one from the Alexandria database"}, "values": {"gap_slope_with_pressure_meV_per_GPa": -191, "gap_slope_with_log_volume_eV": 3.73, "least_direct_gap_slope_with_log_volume_eV": 3.06, "hydrostatic_bulk_modulus_GPa": 19.6}, "ground_state": {"method": "r²SCAN", "program": "dft", "energy_above_hull_meV_per_atom": 106, "band_gap_eV": 3.02, "band_gap_with_spin_orbit_eV": 2.43, "magnetic_order": "none"}, "notes_on_the_results": {"notes": ["With 2% less and more volume (steps of 0.02 in ln V), and the shape and atoms relaxed, the pressure changes by +0.40 and −0.38 GPa, which is a bulk modulus of 19.6 GPa. Each 1% of volume changes a by 0.03% and c by 0.95%.", "The r²SCAN gap changes by −77 meV when squeezed and by +72 meV when stretched, so dE/d ln V is 3.73 eV and dE/dP is −190.6 meV per GPa.", "The least direct gap changes by −60 meV when squeezed and by +62 meV when stretched, so its dE/d ln V is 3.06 eV and its dE/dP is −156.5 meV per GPa.", "The remaining notes are on the crystal's structure and ground state.", "Without spin–orbit coupling, a wide gap in r²SCAN of an oxide of Bi is typically within about 10% of the measured edge of absorption."]}, "run_times": {"this_property": ["r²SCAN relaxation in a fixed cell, 5 runs (10 atoms, 6×6×6 k-mesh): from 4 s (1 step) to 27 s (6 steps) on 16 vCPUs, summing to 76 s.", "r²SCAN single point with band energies, 3 runs (10 atoms, 4×4×4 k-mesh, bands at 46 k-points): 16 to 27 s each on 4 vCPUs (Intel Xeon), summing to 59 s.", "Together these used 24 vCPU-minutes."]}}